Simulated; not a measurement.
{"material": "amorphous SiO₂/largely crystalline HfO₂ with an oxide layer of 75% Tb and 25% Pr", "family": "dipole layers between amorphous silica and largely crystalline hafnia", "design": {"dopant": "Pr", "codopant": "Tb", "share": 75}, "added_cations_1e14_per_cm2": {"Pr": 1.81, "Tb": 5.44}, "method": "Learned potentials made this structure. NEP89 quenched the two films, and PET-MAD relaxed them, and then, with every mass set to 25 u, melted the middle of the stack at 5000 K, held it at 3200 K for 4.5 ps, cooled it to 1400 K in 9 ps and then to 100 K, and relaxed it. r²SCAN in our DFT code at 500 eV (PAW, Γ point, dipole correction) then relaxed it for up to 12 steps, towards 0.12 eV/Å. Atoms tagged 0 stayed where the potentials put them, and those tagged 2 moved as one body. The undoped stacks' and crystalline oxides' values were calculated beforehand in our DFT code, with the same PAW files. A threshold shift is the vacuum step of a blank, which is the same stack with a layer of HfO₂, less this stack's. The learned potential is poor for open 4f shells, so it melted La in place of Pr, and only the DFT relaxation tells the two apart. There Pr is trivalent, with its 4f electrons held in the core, so their levels are left out of the gap. The learned potential is poor for open 4f shells, so it melted Y in place of Tb, and only the DFT relaxation tells the two apart. There Tb is trivalent, with its 4f electrons held in the core, so their levels are left out of the gap.", "check_against_measurements": "This method missed its check: for six elements, differences between mean shifts were 0.32 V off, where 0.25 was allowed and predicting no change gives 0.44. That supports a large change's direction, and not its size. The other quantities are unchecked. No measured shift was compared for Pr. No measured shift was compared for Tb.", "limits": "There is no silicon channel, gate metal or fixed charge, and the layer was put at the interface by hand. The potentials have no explicit long-range electrostatics. PET-MAD's energies favour large dipoles more than r²SCAN's do, so it probably exaggerates differences between layers. The slab's free faces can set its gap. The melt's height is fixed by an assumed volume for each oxide, which the added thickness mostly repeats.", "note": "This is one small glass. Its step scatters from glass to glass by 0.6 to 1.2 V, depending on the layer, so only the mean of many is a prediction. A state's shares are as our DFT code divides it among the atoms, and another division would give other shares.", "caution": "Some of these results are doubtful; see the notes after them.", "zero_of_the_shifts": "The blank only adds HfO₂ to HfO₂, which should shift nothing, yet its vacuum step lies 0.26 ± 0.05 V from that of the stack with no layer, for an unknown cause. So the zero of these shifts is unsure by about that much, and those from the blank were mostly more negative than the measured ones.", "threshold_shift_of_all_cells_V": {"mean": -0.464, "standard_error": 0.074, "cells": 128, "mean_from_the_stack_with_no_layer": -0.199}, "r2SCAN": {"vacuum_step_hafnia_less_silica_eV": 0.345, "slab_gap_eV": 2.968, "highest_filled_state_shares": {"Si": 0.0, "O": 0.93, "Hf": 0.04, "Tb": 0.01, "Pr": 0.01}, "lowest_empty_state_shares": {"Si": 0.38, "O": 0.59, "Hf": 0.0, "Tb": 0.03, "Pr": 0.0}, "threshold_shift_V": -2.14, "largest_force_left_eV_per_angstrom": 0.756, "dopants": {"Pr": {"effective_coordination_number": 5.11, "oxygen_bond_angstrom": 2.406, "share_of_its_oxygens_on_Si": 0.1, "share_of_its_oxygens_on_Hf": 1.0}, "Tb": {"effective_coordination_number": 5.4, "oxygen_bond_angstrom": 2.287, "share_of_its_oxygens_on_Si": 0.46, "share_of_its_oxygens_on_Hf": 0.58}}, "Si_O_Si_bridges": 42, "oxygens_on_one_Si": 11, "O_O_bonds": 0}, "structure_from_the_learned_potentials": {"cell_angstrom": [10.5, 10.5, 29.0], "elements": "Si O O Si O O Si O O O O O O O O O O O Si Si O Si O O O O Si Si O O Si O O Si Si O Si O Si Si O O O O Si Si O O O O O O O Si Si O O O Si Si Si O O Si O O O Si O O O Si O O O O Hf O O O O Hf O O O O Hf O O O O O O Hf O Hf O O Hf O O O O Hf Hf Hf Hf Hf O Hf Hf Hf Hf O Hf Hf Hf O Hf O O O O Hf O Hf O O O O O O O O O O Hf O O Hf O Hf O O Tb Tb O O Tb O O O O O O O O O Tb Tb Tb Pr Pr O", "tags": "00100110100011011001000010011011101100100111100001101101110010010111010111121121111211222212122221221222112121112122112211122111221212221122211211111111111111111111", "positions_angstrom": [[9.808, 4.388, 5.894], [6.827, 3.411, 7.688], [6.457, 8.238, 12.782], [0.954, 9.727, 6.342], [6.502, 7.398, 5.346], [4.938, 6.792, 9.75], [3.039, 4.519, 9.084], [2.878, 5.903, 8.25], [8.538, 7.574, 9.69], [0.759, 0.532, 5.356], [5.803, 4.938, 5.898], [9.678, 7.114, 7.35], [5.307, 5.726, 12.306], [4.416, 0.599, 11.31], [9.866, 4.404, 7.509], [2.89, 8.222, 9.146], [9.709, 1.562, 11.688], [4.779, 7.23, 7.183], [6.358, 0.833, 6.33], [8.775, 0.441, 11.02], [8.28, 4.0, 5.5], [10.03, 7.358, 5.786], [0.396, 3.266, 5.402], [7.738, 0.859, 7.228], [6.158, 4.593, 10.057], [0.888, 8.255, 5.66], [6.811, 3.658, 6.092], [9.505, 7.966, 10.937], [2.023, 9.829, 10.896], [4.859, 0.7, 7.046], [0.04, 4.204, 8.911], [2.816, 7.484, 11.811], [5.816, 2.235, 12.714], [3.263, 0.778, 7.48], [5.832, 3.451, 8.976], [3.502, 4.788, 10.605], [3.914, 7.117, 8.526], [10.159, 9.804, 7.364], [5.823, 1.432, 11.295], [6.037, 6.415, 6.541], [4.265, 3.652, 8.507], [8.97, 7.105, 12.273], [5.988, 2.08, 9.831], [1.566, 3.796, 8.964], [5.006, 5.514, 10.79], [0.844, 1.93, 6.206], [7.196, 6.24, 7.7], [6.655, 10.052, 5.349], [10.175, 5.834, 5.22], [1.946, 1.728, 11.504], [9.753, 4.514, 10.195], [2.39, 1.992, 6.77], [0.54, 7.665, 10.532], [2.882, 0.67, 10.687], [7.415, 8.677, 5.743], [9.304, 9.479, 11.417], [0.549, 3.407, 12.955], [3.091, 0.978, 9.092], [9.21, 0.554, 7.875], [8.287, 7.394, 8.118], [0.637, 1.873, 12.506], [6.299, 2.237, 5.485], [8.869, 8.301, 5.098], [2.115, 8.238, 10.617], [10.222, 1.77, 7.406], [7.87, 3.903, 12.995], [7.185, 0.49, 11.465], [6.896, 2.956, 13.821], [7.6, 8.695, 7.385], [8.962, 0.582, 9.436], [2.43, 9.941, 7.01], [7.823, 7.739, 13.438], [2.651, 0.182, 20.318], [8.392, 8.306, 18.422], [6.205, 7.938, 19.692], [6.299, 9.012, 23.89], [4.406, 1.082, 19.83], [2.966, 7.822, 19.534], [2.801, 9.015, 23.892], [10.085, 0.02, 20.267], [5.685, 8.031, 17.028], [9.439, 0.675, 15.024], [3.774, 3.125, 16.989], [4.546, 6.61, 21.888], [6.355, 5.428, 20.268], [3.623, 6.61, 15.449], [4.544, 2.612, 23.464], [9.797, 6.573, 23.849], [1.048, 9.334, 22.079], [2.798, 3.76, 23.902], [4.549, 5.543, 18.171], [6.295, 1.319, 23.835], [7.719, 1.569, 14.292], [2.798, 10.449, 22.358], [1.04, 1.364, 21.879], [6.3, 10.45, 22.362], [4.544, 1.359, 21.878], [1.044, 0.514, 18.112], [9.799, 10.454, 22.365], [9.799, 9.017, 23.897], [0.506, 7.969, 18.261], [4.549, 9.332, 22.073], [8.048, 1.363, 21.883], [4.549, 7.866, 23.468], [10.016, 9.746, 18.44], [7.873, 6.561, 19.576], [1.045, 2.612, 23.469], [4.586, 6.734, 19.804], [6.292, 3.76, 23.892], [1.283, 6.751, 19.702], [6.596, 9.469, 18.367], [1.068, 1.647, 19.767], [8.05, 7.866, 23.469], [6.311, 0.151, 20.226], [6.296, 5.2, 22.368], [2.796, 5.201, 22.374], [3.0, 4.113, 18.503], [0.267, 6.775, 15.571], [1.048, 7.868, 23.474], [9.796, 1.321, 23.839], [1.269, 3.082, 18.096], [8.15, 0.318, 18.414], [8.422, 9.103, 14.171], [9.798, 5.203, 22.375], [8.051, 6.612, 21.887], [1.919, 7.156, 16.506], [7.807, 5.898, 17.609], [2.988, 2.611, 19.847], [8.048, 4.086, 22.082], [8.052, 9.335, 22.076], [2.818, 5.353, 20.276], [2.798, 6.573, 23.845], [9.777, 5.832, 19.993], [2.794, 1.318, 23.83], [1.047, 4.087, 22.087], [6.301, 6.57, 23.839], [7.729, 1.859, 19.577], [9.646, 2.626, 19.666], [4.543, 4.083, 22.077], [8.046, 2.614, 23.469], [9.795, 3.763, 23.901], [4.343, 9.497, 16.259], [9.757, 9.763, 16.363], [1.044, 6.614, 21.891], [9.575, 4.788, 12.391], [6.362, 10.219, 13.969], [2.422, 9.076, 16.423], [0.564, 0.851, 13.784], [5.737, 2.076, 16.809], [5.74, 2.438, 19.145], [1.698, 5.694, 17.957], [7.74, 2.833, 17.762], [4.568, 9.162, 14.313], [7.655, 6.662, 14.642], [6.515, 10.354, 16.222], [6.187, 3.6, 15.121], [4.722, 10.464, 18.143], [4.123, 0.903, 15.629], [4.27, 7.286, 13.345], [5.749, 5.903, 16.426], [8.932, 7.645, 16.244], [9.621, 3.928, 17.65], [2.022, 1.586, 16.271], [10.099, 2.174, 15.997]]}, "structure_after_r2SCAN": {"cell_angstrom": [10.5, 10.5, 29.0], "elements": "Si O O Si O O Si O O O O O O O O O O O Si Si O Si O O O O Si Si O O Si O O Si Si O Si O Si Si O O O O Si Si O O O O O O O Si Si O O O Si Si Si O O Si O O O Si O O O Si O O O O Hf O O O O Hf O O O O Hf O O O O O O Hf O Hf O O Hf O O O O Hf Hf Hf Hf Hf O Hf Hf Hf Hf O Hf Hf Hf O Hf O O O O Hf O Hf O O O O O O O O O O Hf O O Hf O Hf O O Tb Tb O O Tb O O O O O O O O O Tb Tb Tb Pr Pr O", "tags": "00100110100011011001000010011011101100100111100001101101110010010111010111121121111211222212122221221222112121112122112211122111221212221122211211111111111111111111", "positions_angstrom": [[9.808, 4.388, 5.894], [6.827, 3.411, 7.688], [6.565, 8.306, 12.38], [0.954, 9.727, 6.342], [6.502, 7.398, 5.346], [4.943, 6.761, 9.74], [3.036, 4.514, 9.089], [2.878, 5.903, 8.25], [8.526, 7.691, 9.653], [0.759, 0.532, 5.356], [5.803, 4.938, 5.898], [9.678, 7.114, 7.35], [5.429, 5.679, 12.246], [4.528, 0.776, 11.405], [9.866, 4.404, 7.509], [2.962, 8.278, 9.116], [9.791, 1.712, 11.554], [4.779, 7.23, 7.183], [6.358, 0.833, 6.33], [8.836, 0.552, 11.004], [8.28, 4.0, 5.5], [10.03, 7.358, 5.786], [0.396, 3.266, 5.402], [7.738, 0.859, 7.228], [6.204, 4.556, 10.006], [0.888, 8.255, 5.66], [6.811, 3.658, 6.092], [9.574, 8.098, 10.814], [2.334, 9.808, 11.044], [4.859, 0.7, 7.046], [0.079, 4.42, 8.945], [2.673, 7.299, 11.71], [6.041, 2.671, 12.432], [3.263, 0.778, 7.48], [5.827, 3.427, 8.942], [3.551, 4.753, 10.6], [3.914, 7.117, 8.526], [10.159, 9.804, 7.364], [5.942, 1.594, 11.244], [6.037, 6.415, 6.541], [4.265, 3.652, 8.507], [9.108, 7.216, 12.118], [6.018, 2.019, 9.697], [1.565, 3.824, 8.915], [5.066, 5.46, 10.743], [0.844, 1.93, 6.206], [7.196, 6.24, 7.7], [6.655, 10.052, 5.349], [10.175, 5.834, 5.22], [1.998, 1.753, 11.439], [9.985, 4.866, 10.274], [2.39, 1.992, 6.77], [0.577, 7.903, 10.285], [3.012, 0.724, 10.719], [7.415, 8.677, 5.743], [9.401, 9.599, 11.346], [0.778, 3.398, 13.008], [3.174, 0.942, 9.102], [9.21, 0.554, 7.875], [8.287, 7.394, 8.118], [0.684, 1.909, 12.448], [6.299, 2.237, 5.485], [8.869, 8.301, 5.098], [2.163, 8.275, 10.566], [10.222, 1.77, 7.406], [8.313, 4.065, 12.968], [7.261, 0.619, 11.498], [7.145, 3.202, 13.597], [7.6, 8.695, 7.385], [8.914, 0.628, 9.412], [2.43, 9.941, 7.01], [7.869, 7.831, 13.141], [3.158, 0.152, 19.783], [8.841, 8.291, 17.979], [6.75, 7.954, 19.401], [6.81, 8.996, 23.372], [4.875, 1.142, 19.358], [3.443, 7.773, 18.87], [3.312, 8.998, 23.374], [10.679, -0.063, 19.759], [5.917, 7.979, 16.984], [9.37, 0.689, 15.026], [4.101, 2.888, 16.482], [5.056, 6.593, 21.37], [6.844, 5.405, 19.732], [3.735, 6.258, 15.031], [5.055, 2.595, 22.946], [10.308, 6.557, 23.331], [1.558, 9.318, 21.561], [3.308, 3.744, 23.383], [5.008, 5.403, 17.682], [6.806, 1.302, 23.317], [7.713, 1.74, 14.165], [3.309, 10.433, 21.84], [1.551, 1.347, 21.361], [6.81, 10.433, 21.844], [5.054, 1.342, 21.36], [1.594, 0.391, 17.568], [10.31, 10.437, 21.847], [10.31, 9.0, 23.378], [0.885, 7.769, 17.682], [5.059, 9.316, 21.555], [8.559, 1.346, 21.364], [5.06, 7.849, 22.95], [10.543, 9.636, 17.96], [8.364, 6.576, 19.142], [1.556, 2.595, 22.951], [5.108, 6.724, 19.226], [6.803, 3.744, 23.373], [1.788, 6.677, 19.198], [7.104, 9.489, 18.028], [1.558, 1.566, 19.253], [8.561, 7.849, 22.951], [6.805, 0.206, 19.725], [6.807, 5.184, 21.85], [3.307, 5.184, 21.856], [3.466, 4.021, 17.977], [0.403, 6.374, 14.898], [1.559, 7.851, 22.956], [10.306, 1.305, 23.321], [1.711, 2.982, 17.601], [8.747, 0.301, 18.048], [8.469, 9.135, 13.933], [10.308, 5.187, 21.857], [8.562, 6.595, 21.368], [2.072, 6.898, 15.938], [8.264, 5.907, 17.135], [3.421, 2.614, 19.403], [8.559, 4.069, 21.564], [8.562, 9.318, 21.558], [3.311, 5.345, 19.739], [3.309, 6.556, 23.327], [10.275, 5.753, 19.489], [3.304, 1.302, 23.312], [1.558, 4.071, 21.569], [6.812, 6.554, 23.321], [8.218, 1.877, 19.108], [10.14, 2.593, 19.242], [5.054, 4.066, 21.558], [8.557, 2.598, 22.95], [10.306, 3.746, 23.383], [4.508, 9.291, 16.188], [10.194, 9.636, 15.94], [1.554, 6.598, 21.373], [10.079, 5.141, 12.828], [6.395, 10.265, 13.826], [2.653, 8.78, 15.805], [0.519, 0.811, 13.636], [6.185, 2.058, 16.386], [6.15, 2.488, 18.642], [2.071, 5.535, 17.454], [8.176, 2.825, 17.341], [5.213, 8.609, 14.494], [7.773, 6.699, 14.314], [7.307, 10.39, 15.958], [6.418, 3.861, 14.879], [5.232, 10.528, 17.681], [4.639, 0.559, 15.121], [4.319, 7.24, 13.13], [6.176, 5.875, 15.916], [9.22, 7.606, 15.811], [10.089, 3.977, 17.336], [2.266, 1.574, 15.72], [10.36, 2.14, 15.791]]}, "notes_on_the_results": {"known_limit": "Where our DFT code holds a lanthanide's 4f shell in the core, it uses pslibrary's PAW files with an added f projector. That projector was set by agreement with VASP, so a repeat in VASP isn't wholly independent. "}, "run_times": ["melt and quench of 2 cells with the learned potential PET-MAD, 64 runs (164 atoms): 2,642 to 5,636 s each on 4 vCPUs (AMD EPYC, Intel Xeon).", "r²SCAN relaxation in our DFT code, 128 runs (164 atoms): 145 to 1,518 s each on 16 vCPUs (AMD EPYC, Intel Xeon).", "HSE06 single point in our DFT code, 4 runs (164 atoms): 459 to 726 s each on 16 vCPUs (AMD EPYC)."]}